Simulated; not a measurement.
{"formula": "HgGa4Sb4Te", "space_group": "R3m", "property": "lattice thermal conductivity", "of": {"temperature_K": 300}, "method": {"name": "the phonons' Boltzmann equation with three-phonon, four-phonon and isotope scattering, and wave-like tunnelling between branches, on forces from r²SCAN+rVV10", "program": "The DFT code, phono3py 4.13 and FourPhonon 1.3, with our own scripts for the force constants", "known_error": "In our test of r²SCAN near 300 K on 44 crystals that are bonded in three dimensions, it lay typically 13% above single crystals' measured values and 50% above polycrystals', and one in ten was off by a factor of 2."}, "notes": ["The crystal is taken as perfectly ordered, and any mixing of its elements on one kind of site, as in a solid solution, would usually lower the conductivity, and greatly if their masses differ widely.", "The conductivity is a mean over directions, for the perfect lattice as it is at 0 K, whether or not that survives to this temperature.", "The force constants were fitted to the forces in 142 randomly displaced supercells, without the long-range forces of Born charges, for which the crystal's gap in r²SCAN+rVV10 is too narrow.", "The strongest bonds set the cubic forces' share, which says little of a loosely held atom.", "The carriers' medians are weighted by the heat that each mode carries, and that of the free path needn't be the product of the other two. These medians follow whichever modes still carry the heat, so more scattering can raise them.", "The carriers' speed along a direction is only its part that way, and the figures that name no direction are of the mean.", "Branches are counted from the lowest at each wavevector.", "The phonons' mesh has 867 wavevectors, and a listed mode's share of the heat is that of all its equivalent wavevectors together. The modes nearest Γ also stand for the longer waves that the mesh misses, so their shares, and those of the lowest frequencies, depend on the mesh. The four-phonon rates are sampled at random, so the lifetime and share of a mode that is scattered mostly that way can be far off.", "Tunnelling between branches is in the conductivity, and is left out of the shares of the heat and of the medians.", "The grains' walls are taken to scatter every phonon. The values by axis within one grain have the bulk crystal's tunnelling.", "Wavevectors q are in the reciprocal axes of the conventional cell.", "The values leave out spin–orbit coupling.", "The remaining notes are on the crystal's structure and ground state.", "Without spin–orbit coupling, a narrow gap in r²SCAN+rVV10 of a compound of Sb, Te, Hg or Tl can be too wide as well as too narrow.", "With spin–orbit coupling a gap in r²SCAN+rVV10 is usually too narrow, so it needn't be nearer the real one than the gap without."], "caution": "Some of these results are doubtful; see the notes after them.", "structure": {"cell": {"a": 4.352, "c": 54.059}, "sites": [["Hg", "3a", 0, 0, 0], ["Ga", "3a", 0, 0, 0.196], ["Ga", "3a", 0, 0, 0.3993], ["Ga", "3a", 0, 0, 0.594], ["Ga", "3a", 0, 0, 0.7976], ["Sb", "3a", 0, 0, 0.0502], ["Sb", "3a", 0, 0, 0.245], ["Sb", "3a", 0, 0, 0.4483], ["Sb", "3a", 0, 0, 0.8466], ["Te", "3a", 0, 0, 0.6425]], "relaxed_in": "r²SCAN+rVV10", "starting_structure": "a calculated one, made by putting other elements into a structure from the Materials Project or the Crystallography Open Database and relaxing it with the learned potential PET-OMat"}, "values": {"conductivity_W_per_m_K": 3.2, "conductivity_by_axis_W_per_m_K": {"a": 4.2, "b": 4.2, "c": 1.0}, "isotopically_pure_conductivity_W_per_m_K": 3.2, "conductivity_in_100_nm_grains_W_per_m_K": 2.5, "conductivity_by_axis_within_one_100_nm_grain_W_per_m_K": {"a": 3.3, "b": 3.3, "c": 0.75}, "frequency_below_which_heat_is_carried_in_100_nm_grains_cm-1": {"50%": 58, "90%": 94}, "percent_of_heat_by_the_lowest_three_branches_in_100_nm_grains": 8, "lattice_thermal_diffusivity_mm2_per_s": 2.4, "isochoric_heat_capacity_MJ_per_m3_K": 1.34, "heat_carriers": {"median_free_path_nm": 24, "median_speed_km_per_s": 1.7, "median_lifetime_ps": 14, "percent_of_heat_capacity_that_carries_half_the_heat": 4.3}, "heat_carriers_along_the_best_direction": {"median_speed_km_per_s": 1.3, "median_lifetime_ps": 14, "percent_of_heat_capacity_that_carries_half_the_heat": 2.9}, "heat_carriers_along_the_worst_direction": {"median_speed_km_per_s": 1.2, "median_lifetime_ps": 16, "percent_of_heat_capacity_that_carries_half_the_heat": 0.25}, "frequency_below_which_heat_is_carried_cm-1": {"50%": 57, "90%": 86}, "percent_of_heat_by_frequency_cm-1": {"0 to 20": 9, "20 to 40": 12, "40 to 60": 41, "60 to 80": 26, "80 to 100": 5, "100 to 120": 2, "120 to 140": 1, "over 140": 4}, "percent_of_heat_by_branch": {"1": 5, "2": 5, "3": 3, "4": 9, "5": 10, "6": 9, "7 to 30": 60}, "modes_that_carry_the_most_heat": [{"branch": 1, "at": "q = (1/17, 0, 0)", "equivalent_wavevectors": 6, "frequency_cm-1": 10, "speed_km_per_s": 2.0, "lifetime_ps": 150, "percent_of_heat": 3.1}, {"branch": 2, "at": "q = (1/17, 0, 0)", "equivalent_wavevectors": 6, "frequency_cm-1": 10, "speed_km_per_s": 1.8, "lifetime_ps": 100, "percent_of_heat": 1.6}, {"branch": 6, "at": "q = (1/17, 1/17, 0)", "equivalent_wavevectors": 6, "frequency_cm-1": 39, "speed_km_per_s": 3.4, "lifetime_ps": 22, "percent_of_heat": 1.1}, {"branch": 8, "at": "q = (1/17, 1/17, 1)", "equivalent_wavevectors": 12, "frequency_cm-1": 44, "speed_km_per_s": 3.1, "lifetime_ps": 12, "percent_of_heat": 1.0}, {"branch": 9, "at": "q = (0, 2/17, 1)", "equivalent_wavevectors": 6, "frequency_cm-1": 51, "speed_km_per_s": 3.8, "lifetime_ps": 17, "percent_of_heat": 1.0}, {"branch": 7, "at": "q = (2/17, 0, 0)", "equivalent_wavevectors": 6, "frequency_cm-1": 44, "speed_km_per_s": 3.5, "lifetime_ps": 19, "percent_of_heat": 0.9}, {"branch": 2, "at": "q = (2/17, 0, 0)", "equivalent_wavevectors": 6, "frequency_cm-1": 19, "speed_km_per_s": 2.0, "lifetime_ps": 58, "percent_of_heat": 0.9}, {"branch": 10, "at": "q = (1/17, 2/17, 1)", "equivalent_wavevectors": 12, "frequency_cm-1": 62, "speed_km_per_s": 3.4, "lifetime_ps": 11, "percent_of_heat": 0.9}], "heat_capacity_weighted_anharmonic_linewidth_percent_of_frequency": 2.9, "cubic_forces_at_classical_thermal_displacements_percent_of_harmonic": 18, "four_phonon_percent_of_heat_carrying_phonons_scattering": 25, "tunnelling_percent_of_conductivity": 3}, "ground_state": {"method": "r²SCAN+rVV10", "program": "dft", "energy_above_hull_meV_per_atom": 15, "magnetic_order": "none"}, "notes_on_the_results": {"notes": ["The conductivity would be 41% higher without four-phonon scattering, and 2% lower in the relaxation-time approximation.", "Our own correction for the longest sound waves, which phono3py's mesh samples poorly, gives 4% of the conductivity.", "Tunnelling isn't calculated again for the mean values without four-phonon scattering, with one isotope of each element and in grains, but is held at 0.11 W/(m K).", "By the fitted force constants, the lowest optical mode at Γ is 19 cm⁻¹, moving the atoms mostly perpendicular to c, with 52% of its kinetic energy on Hg, 19% on Sb, 18% on Te and 11% on Ga; and the lowest mode of the waves that double the cell, at q = (1/2, 0, 1/2), is 8 cm⁻¹, moving the atoms mostly perpendicular to c, with 76% of its kinetic energy on Hg and 24% on Te. Under 40 cm⁻¹ the fit can be off by tens of cm⁻¹, and can hide a weak instability.", "In its harmonic spectrum, by frozen waves, a mode at Γ or on the zone's boundary is too soft, beside the calculation's noise, to be sure of its frequency or that it's real."]}, "run_times": {"this_property": ["Drawing of randomly displaced supercells: 1 s on 4 vCPUs (AMD EPYC).", "r²SCAN+rVV10 single point, 146 runs: from 23 s (30 atoms, 36 k-points) to 87 s (50 atoms, 32 k-points) on 16 vCPUs (AMD EPYC), summing to 1.9 h.", "phono3py and FourPhonon, phonon Boltzmann transport with three-phonon scattering and randomly sampled four-phonon processes, after a fit of force constants to given forces (10 atoms, 867 three-phonon q-points): 2.6 min on 16 vCPUs (Intel Xeon).", "Together these used 30 vCPU-hours."]}}